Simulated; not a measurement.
{"formula": "CH3NH3SnBr3", "space_group": "Pm", "property": "effective masses", "method": {"name": "r²SCAN+rVV10 without spin–orbit coupling or phonons, as the bare bands' conductivity masses, averaged over each edge's carriers at 300 K", "program": "The DFT code and BoltzTraP2 26.3.1", "known_error": "In our tests against HSE06 with spin–orbit coupling, r²SCAN's mean masses were 8% off for the electrons of 12 semiconductors and 13% off for the holes of nine, which were mostly too light."}, "notes": ["The layers lie in the ab plane.", "A carrier's mass is the harmonic mean over directions.", "The distance to the next band is the least at one k-point, among the states within 0.1 eV of the edge.", "Spin–orbit coupling on its heavy atoms can change the masses markedly.", "Coordinates of k are in the reciprocal axes of the conventional cell.", "The remaining notes are on the crystal's structure and ground state.", "With spin–orbit coupling a gap in r²SCAN+rVV10 is usually too narrow, so it needn't be nearer the real one than the gap without."], "caution": "The crystal's structure or ground state is in some doubt; see the notes after the results.", "values": {"electron_mass_mₑ": 0.37, "electron_masses_by_direction_mₑ": {"along b": 0.19, "at 9° from a": 0.59, "at 9° from the normal to the ab plane": 0.92}, "electron_mass_within_layers_mₑ": 0.29, "electron_density_of_states_mass_mₑ": 0.56, "effective_density_of_conduction_states_at_300_K_per_cm3": 1.1e+19, "conduction_bottom_at": "zone-boundary point k = (0.5, 0.5, −0.5)", "distance_to_the_next_conduction_band_eV": 0.02, "hole_mass_mₑ": 0.12, "hole_masses_by_direction_mₑ": {"along b": 0.098, "at 20° from [10−1]": 0.11, "at 19° from [101]": 0.18}, "hole_mass_within_layers_mₑ": 0.11, "hole_density_of_states_mass_mₑ": 0.12, "effective_density_of_valence_states_at_300_K_per_cm3": 1e+18, "valence_top_at": "zone-boundary point k = (0.5, 0.5, −0.5)", "distance_to_the_next_valence_band_eV": 2.45}, "structure": {"cell": {"a": 5.846, "b": 5.796, "c": 5.934, "beta": 97.4}, "sites": [["N", "1a", 0, 0, 0], ["H", "1a", 0.1042, 0, 0.153], ["H", "1a", 0.0245, 0, 0.6497], ["H", "2c", 0.2481, 0.1542, 0.8202], ["H", "2c", 0.8962, 0.1437, 0.9943], ["Sn", "1b", 0.5802, 0.5, 0.378], ["C", "1a", 0.1412, 0, 0.808], ["Br", "1a", 0.5573, 0, 0.3512], ["Br", "1b", 0.1058, 0.5, 0.3606], ["Br", "1b", 0.6555, 0.5, 0.8472]], "relaxed_in": "r²SCAN+rVV10", "starting_structure": "a calculated one from the Alexandria database"}, "ground_state": {"method": "r²SCAN+rVV10", "program": "dft", "energy_above_hull_meV_per_atom": 41, "magnetic_order": "none"}, "notes_on_the_results": {"notes": ["The remaining notes are on the crystal's structure and ground state.", "The crystal's relaxation moved far from the starting structure.", "At its size, the gap in r²SCAN+rVV10 is typically 20 to 40% too narrow, by our tests, and can be under half the real one."]}, "run_times": {"this_property": ["r²SCAN+rVV10 single point with band energies, 5 runs (12 atoms, 48 k-points): from 7 s (bands at 87 k-points) to 16 s (bands at 320 k-points) on 16 vCPUs (Intel Xeon), summing to 64 s.", "BoltzTraP2, band interpolation and Boltzmann transport (12 atoms, 4 bands, 592 irreducible k-points): 7 s on 4 vCPUs (AMD EPYC).", "Together these used 18 vCPU-minutes."]}}